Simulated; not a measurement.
{"formula": "BaMg2V2O8", "space_group": "R-3", "property": "infrared spectrum", "method": {"name": "r²SCAN, from the harmonic vibrations at Γ and the Born charges", "program": "dft", "known_error": "In our tests of r²SCAN on 200 measured infrared and Raman lines of 41 crystals, half of the frequencies were within 1.6% and nine in ten within 7%, soft ones worst, but no intensity was compared with a measurement."}, "notes": ["By symmetry, the optical modes are 6Ag + 6Eg, seen in Raman spectra alone; and 6Au + 6Eu, seen in infrared spectra alone.", "Only a few kinds of bond are examined in naming a mode's motion, so it may also stretch others.", "The lines are at their harmonic, transverse frequencies. Stability away from Γ wasn't calculated. Intensities are areas, averaged over directions and for a mole of the formula as it's written. A relative one has the largest as 100, and is null where symmetry forbids the line. Brackets give the direction of the field that is absorbed. Only the main shares of the kinetic energy are given.", "The remaining notes are on the crystal's structure and ground state.", "In our tests on thirteen oxides of pentavalent V, the gap in r²SCAN was from 13% narrower than the measured one to 30% wider, and more often wider."], "caution": "The crystal's structure or ground state is in some doubt; see the notes after the results.", "structure": {"cell": {"a": 5.075, "c": 22.386}, "sites": [["Ba", "3a", 0, 0, 0], ["Mg", "6c", 0, 0, 0.1715], ["V", "6c", 0, 0, 0.4242], ["O", "6c", 0, 0, 0.3501], ["O", "18f", -0.0002, 0.3483, 0.7806]], "relaxed_in": "r²SCAN", "starting_structure": "a calculated one from the Open Quantum Materials Database"}, "values": {"infrared_active_lines": 12, "strongest_line_cm-1": 756, "its_intensity_km_per_mol": 4410, "total_intensity_km_per_mol": 9202, "highest_polar_longitudinal_frequency_cm-1": 966, "lines": [{"frequency_cm-1": 88, "symmetry": "Eu (⊥ c)", "relative_intensity": 4, "raman_active": false, "kinetic_energy": "Ba 67%, O 16%"}, {"frequency_cm-1": 98, "symmetry": "Au (∥ c)", "relative_intensity": 3, "raman_active": false, "kinetic_energy": "Ba 65%, O 22%"}, {"frequency_cm-1": 165, "symmetry": "Eg", "relative_intensity": null, "raman_active": true, "kinetic_energy": "O 55%, V 44%", "motion": "shifts VO₄ groups"}, {"frequency_cm-1": 181, "symmetry": "Eu (⊥ c)", "relative_intensity": 2, "raman_active": false, "kinetic_energy": "O 96%", "motion": "turns VO₄ groups"}, {"frequency_cm-1": 213, "symmetry": "Eg", "relative_intensity": null, "raman_active": true, "kinetic_energy": "O 95%", "motion": "turns VO₄ groups"}, {"frequency_cm-1": 219, "symmetry": "Ag", "relative_intensity": null, "raman_active": true, "kinetic_energy": "V 50%, O 32%, Mg 18%", "motion": "shifts VO₄ groups"}, {"frequency_cm-1": 228, "symmetry": "Ag", "relative_intensity": null, "raman_active": true, "kinetic_energy": "Mg 63%, O 23%"}, {"frequency_cm-1": 278, "symmetry": "Au (∥ c)", "relative_intensity": 0, "raman_active": false, "kinetic_energy": "O 36%, Mg 33%, V 31%", "motion": "bends VO₄ groups"}, {"frequency_cm-1": 307, "symmetry": "Eu (⊥ c)", "relative_intensity": 25, "raman_active": false, "kinetic_energy": "Mg 62%, O 30%"}, {"frequency_cm-1": 357, "symmetry": "Eg", "relative_intensity": null, "raman_active": true, "kinetic_energy": "O 49%, Mg 48%"}, {"frequency_cm-1": 375, "symmetry": "Eg", "relative_intensity": null, "raman_active": true, "kinetic_energy": "O 60%, Mg 37%", "motion": "bends VO₄ groups"}, {"frequency_cm-1": 383, "symmetry": "Ag", "relative_intensity": null, "raman_active": true, "kinetic_energy": "O 82%, Mg 18%", "motion": "turns VO₄ groups"}, {"frequency_cm-1": 387, "symmetry": "Eu (⊥ c)", "relative_intensity": 0, "raman_active": false, "kinetic_energy": "O 79%, V 20%", "motion": "bends VO₄ groups"}, {"frequency_cm-1": 401, "symmetry": "Au (∥ c)", "relative_intensity": 1, "raman_active": false, "kinetic_energy": "O 96%", "motion": "turns VO₄ groups"}, {"frequency_cm-1": 422, "symmetry": "Ag", "relative_intensity": null, "raman_active": true, "kinetic_energy": "O 96%", "motion": "bends VO₄ groups"}, {"frequency_cm-1": 432, "symmetry": "Eu (⊥ c)", "relative_intensity": 13, "raman_active": false, "kinetic_energy": "O 84%", "motion": "bends VO₄ groups"}, {"frequency_cm-1": 436, "symmetry": "Au (∥ c)", "relative_intensity": 21, "raman_active": false, "kinetic_energy": "O 48%, Mg 48%", "motion": "stretches Mg–O"}, {"frequency_cm-1": 442, "symmetry": "Eg", "relative_intensity": null, "raman_active": true, "kinetic_energy": "O 71%, V 16%", "motion": "bends VO₄ groups"}, {"frequency_cm-1": 756, "symmetry": "Eu (⊥ c)", "relative_intensity": 100, "raman_active": false, "kinetic_energy": "O 64%, V 36%", "motion": "stretches V–O antisymmetrically"}, {"frequency_cm-1": 786, "symmetry": "Eg", "relative_intensity": null, "raman_active": true, "kinetic_energy": "O 69%, V 30%", "motion": "stretches V–O antisymmetrically"}, {"frequency_cm-1": 807, "symmetry": "Au (∥ c)", "relative_intensity": 24, "raman_active": false, "kinetic_energy": "O 86%", "motion": "stretches V–O"}, {"frequency_cm-1": 852, "symmetry": "Ag", "relative_intensity": null, "raman_active": true, "kinetic_energy": "O 98%", "motion": "stretches V–O symmetrically"}, {"frequency_cm-1": 907, "symmetry": "Au (∥ c)", "relative_intensity": 16, "raman_active": false, "kinetic_energy": "O 80%, V 19%", "motion": "stretches V–O"}, {"frequency_cm-1": 951, "symmetry": "Ag", "relative_intensity": null, "raman_active": true, "kinetic_energy": "O 70%, V 30%", "motion": "stretches V–O antisymmetrically"}]}, "ground_state": {"method": "r²SCAN", "program": "dft", "energy_above_hull_meV_per_atom": 6, "magnetic_order": "none"}, "notes_on_the_results": {"notes": ["The Born charges, as means over directions and each element's atoms, are 2.69 for Ba, 2.46 for Mg, 3.48 for V and −1.82 for O. A line's dipole needn't follow from the mean Born charges, since their principal values run from −3.31 to −1.02 for O.", "The remaining notes are on the crystal's structure and ground state.", "The crystal lies 6 meV per atom above another structure of this formula, a measured one (COD 2002354) in space group I4_1/acd."]}, "run_times": {"this_property": ["r²SCAN DFPT Γ-point phonons, permittivity and Born charges with their ground state (13 atoms, 64 k-points, further k-points of its own for the field's response): 23 s on 16 vCPUs (Intel Xeon)."]}}